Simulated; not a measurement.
{"title": "Selective deposition: Mo(cht)(CO)₃ [tricarbonyl(cycloheptatriene)molybdenum] on a layer of the inhibitor SiMe₂(NMe₂)₂ [bis(dimethylamino)dimethylsilane] on bare W(110)", "layer": {"each_molecule_binds_by": "SiMe₂(NMe₂)₂ → SiC₄H₁₂N* + C₂H₆N*", "molecules_in_the_full_cell": 2, "molecules_per_nm2": 1.3, "note": "The layer is taken as given here, whether or not it would form and last at a process's temperature."}, "notation": "A star marks what is bound to the surface, and an inhibitor's group is written as its formula in square brackets.", "series": [{"series": "Selective deposition: Mo(cht)(CO)₃ [tricarbonyl(cycloheptatriene)molybdenum] on a layer of SiMe₂(NMe₂)₂ [bis(dimethylamino)dimethylsilane] on each surface", "what_changes": "the surface"}, {"series": "Selective deposition: each precursor on a layer of SiMe₂(NMe₂)₂ [bis(dimethylamino)dimethylsilane] on bare W(110)", "what_changes": "the precursor"}, {"series": "Selective deposition: Mo(cht)(CO)₃ [tricarbonyl(cycloheptatriene)molybdenum] on a layer of each inhibitor on bare W(110)", "what_changes": "the inhibitor"}], "method": {"slab": "The slab was cut from the bulk crystal, with 4 atomic layers. The lowest 2 are held at the bulk's places. Its pattern was then repeated in a wider cell. Learned potentials proposed the layer's packing. For this record DFT relaxed all but the 42 held atoms of the slab's 138 (W₈₄Si₂C₁₂H₃₆N₄), in a periodic cell of 12.94 by 12.94 Å at 118° (1.48 nm²) that is 30 Å high. Those atoms and that height are the full layer's.", "dft": "Plane-wave PAW DFT, with a cutoff of 540 eV (around which the plane waves fade out), a 2×2 mesh of k-points shifted from Γ by 0.5 and 0.5 of a step, Gaussian smearing of 0.2 eV and a dipole correction. Each gas is one molecule in a box, at the same cutoff. Structures were converged on r²SCAN+rVV10's own forces, to 0.05 eV/Å, or at worst 0.1, unless a doubt says otherwise, by our optimiser, in which a learned potential only chooses the next point. Each energy is then a single point with a search for lower electronic states, magnetic ones included. The values in optB88-vdW and rev-vdW-DF2 are such single points on r²SCAN+rVV10's structures, and not those methods' own minima or saddles.", "search": "The structures were proposed by the potential PET-MAD (PET-MAD-S 1.6, learned from r²SCAN without spin), with D3(BJ) added. For binding, the whole precursor was dropped on the layer from up to 32 starts, and the lowest were briefly annealed with the layer. A reaction's own start counts as bound too, unless the potential's way in to it has a hump that would hinder it. A lower start behind such a hump is noted, or listed as a reaction if it binds by over 1.8 eV. Each search's energies count from the lowest, in DFT, of a few forms of the layer alone, among them any lower one that it had itself made. These reactions were searched, unless a note says otherwise: the sort that is fastest on the clean face and up to two others, at the roomiest places that the layer leaves, and the likeliest of a few sorts of attack on the inhibitor. For each, the precursor was lowered into the layer from up to 32 starts, held with its bonds half made, and annealed. The lowest structures were climbed to saddles, or scanned along those bonds. Where the top was low, the precursor was also drawn back out by stages, to look for a higher point on its way in. DFT then converged the best path's top and its products, but didn't follow the path between them. A saddle has a negative curvature in DFT along the reacting bonds, and may have soft unstable motions besides. Where none was reached, the top is a structure that springs held, without the springs' energy, which can lie above or below the true saddle. Where the way in has a top too, the values are for the one whose free energy at 500 K is estimated to be higher, and each rate takes whichever is higher by its own method and temperature. A second learned potential also annealed some of the best structures, and its structure is used where DFT found that clearly lower. A lower pose or path, or another reaction altogether, may exist.", "warnings": "The optimiser's points go through the program's interface for dynamics, which can warn of a trajectory's energy whenever the search jumps to an unrelated structure. A real change of electronic state at a given structure shows against its single point, and is then listed as a doubt.", "states": "All of these are r²SCAN+rVV10's, unless a key names another method. An atom's number is its place in the cell, and a bonded neighbour is any atom within about 1.3 times the sum of the covalent radii, which at a saddle can be a mere contact. Energies count from the surface before the step, with any arriving gas far away. The dipole is the whole cell's, and is positive where its positive end is on top. The room above a site is the mean distance to the inhibitors' nearest heavy atom from points 1.5, 3 and 4.5 Å above it, each counted up to 6 Å. Positions are those of the precursor and the atoms that hold it, with the vacuum along +z.", "rates": "Rates are by transition-state theory, from each named method's energies on r²SCAN+rVV10's structures, with a value for each temperature. The spread is the range of the methods' logarithms. rev-vdW-DF2 and optB88-vdW are close kin, so their agreement shows little. Gases are ideal, with their translation, rigid rotation, symmetry number and spin. Estimated vibrations come from a rule of ours, which turns a gas's rigid motions into soft vibrations and is fitted to calculated ones, so their prefactors are only typical ones. On 919 calculated states, most of them outside that fit, it misses the free energy's thermal part by 12% on average (about 13-fold in a rate at 280 °C), and by far more with bulky ligands, so it's shifted to match a like calculated state where there is one. For a bulky precursor that is bonded or reacting on an insulator's layer, that shift instead comes from fits of ours to how tightly its structure is held, made on about 4,000 calculated states. With each face left out in turn, they miss those states' thermal part by 5% on average (about threefold in a rate at 250 °C). They're less sure in the most crowded states, and at a top that is no saddle. On a conductor's layer the same fits are used, and are less sure, since they were made on insulators. They're corrected there by half of their mean miss on the clean face, for that precursor or else for others. Every site is taken to cover 0.2 nm², to match the calculated one, to ignore its neighbours and to trap each molecule that strikes it while it's empty. Desorption follows from that by detailed balance. “At once” marks a constant over kT/h, about 10¹³ s⁻¹, where this theory fails and no spread is given. A reaction's rate is how fast an unreacted site is converted for good, if that were its only reaction. A product can fall back until its by-product leaves, or until a further step uses it up, which is assumed to take a second. Only the time that a site spends unreacted is counted, unless a reaction's note says otherwise, so a rate can exceed that step's. An H atom that splits off an arriving molecule on a metal is assumed not to return. The rate includes the wait for a molecule, so it can't exceed the collisions, and methods that all reach that limit may still differ on the barrier. Tunnelling, other conformers and a weakly bound molecule's free gliding are left out, so the spread isn't the whole error. These are single steps on an ideal face, and not rates of growth."}, "known_errors": ["This method's transition states missed our check against measurements: r²SCAN+rVV10 put 18 of 19, mostly of small molecules on silicon and metals, lower against the gas than experiments do, and was off by 0.38 eV on average (76% of their mean size, or 3.7 decades in a rate at 250 °C), and rev-vdW-DF2 by 0.30 eV (59%). A second check judged r²SCAN+rVV10's mean errors by pass marks that we fixed beforehand. Its measurements are mostly of small molecules, and its desorptions mostly of weakly bound ones, near 200 K. The 55 free-energy barriers to desorption from metals were 22% off, mostly too high, which passes, but is no better than guessing one value for all (rev-vdW-DF2 was 30% off, mostly too low, and misses). Without Au and Ag r²SCAN+rVV10's error is 32%, which would miss. The 31 on bare oxides and graphite were 18% off, which passes (rev-vdW-DF2 was 29% off, and misses). The 20 prefactors of desorption were 1.5 decades off, mostly too high, which only just passes, but is no better than guessing one value for all. The 16 free-energy barriers to a first reaction on metals were 26% off, mostly too low, which misses (rev-vdW-DF2 was 26% off, mostly too low, and misses). The 14 free-energy barriers to a layer's decomposition on metals were 51% off, mostly too high, which misses, and is no better than guessing one value for all (rev-vdW-DF2 was 50% off, and misses). The worst was four times too high, in a perfect layer that left its fragments no free site, and 3 more layers gave no value. The 10 chances that a precursor reacts at a collision were 4.2 decades off, too high in 8, which misses, and is no better than guessing one value for all (rev-vdW-DF2 was 4.0 decades off, too high in 8, and misses). About half of those references are our estimates from the dose that saturates a face, whereas the calculation is for its best site. The 12 chances that H₂ or CH₄ reacts at a collision with a metal were 1.6 decades off, too high in 12, which passes (rev-vdW-DF2 was 1.0 decades off, too high in 10, and passes). The 43 full layers' densities were 27% off, which misses. On metals the outcome was right for 42 of 43 molecules that react on heating, and 18 of 27 that leave whole, which misses. Another 5 of its slowest cases hadn't ended. No rate was checked for a precursor of Mo, Ru or Hf, on a native oxide, or for any precursor on a layer.", "The layer is one packing in a small periodic cell, on an ideal slab, and a missing molecule repeats in every cell. A real layer has a range of gaps, and boundaries and dirt, and can spread aside to make room. A co-reactant can also change it, as by hydrolysing a silane's remaining ligands. So these numbers don't say whether a real film grows. No barrier in a layer has been checked against a measurement.", "Forty cases on layers were searched again, from another seed and with twice the effort. In r²SCAN+rVV10, 76 bound states moved by 0.06 eV on average (5% of the binding), and three were lower by 0.2 to 0.9 eV. 126 reactions' tops moved by 0.15 eV (13% of their mean distance from the gas's level): 12 were lower by 0.2 to 1.3 eV, and 14 higher by 0.2 to 1.0. So the fastest rate at 250 °C moved over a hundredfold on 17 of 75 faces. Both searches share their potentials and their rules for sites, and can miss the same path.", "Outside the rates, energies are electronic ones, extrapolated to no smearing, with no zero-point, thermal or entropy terms and no spin–orbit coupling. They hold for this slab and coverage, and the slab's size wasn't varied for this case.", "These are calculated steps on ideal slabs, and no forecast of whether or where a film grows, even where the methods agree. A rule that we built on such steps called 22 of 50 published cases of selective deposition rightly (44%), where always saying “no selectivity” gets 25."], "on_the_full_layer": {"the_layer_alone": {"room_above_the_roomiest_site_Å": 2.9, "work_function_eV": 3.09, "dipole_e_Å": 1.61}, "binding": {"value": {"quantity": "adsorption energy of the whole precursor, which is negative where it binds", "eV": {"r²SCAN+rVV10": -0.62, "optB88-vdW": -0.73, "rev-vdW-DF2": -0.51}, "agreement": "The slab's 3 methods with dispersion agree on the sign, and span 0.22 eV, or 35% of r²SCAN+rVV10's value."}, "held_by": "no bond or hydrogen bond, going by distances", "shortest_distances_Å": {"its C to an inhibitor's H": 2.69}, "height_of_its_Mo_above_the_undisturbed_layer's_highest_heavy_atom_Å": 3.1, "bader_charge_of_the_bound_molecule_e": -0.1, "notes_on_the_results": {"doubts": ["The whole precursor binds more strongly once it has entered between the inhibitors, which is listed as a reaction."]}}, "reactions": [{"sort": "scission of one of its C–H bonds", "equation": "Mo(cht)(CO)₃ → C₁₀H₇MoO₃* + H*, by C–H scission"}, {"sort": "scission of its Mo–CO bond", "equation": "Mo(cht)(CO)₃ → Mo(cht)(CO)₂* + CO*"}, {"sort": "the whole precursor's entry between the inhibitors, to bind there", "equation": "Mo(cht)(CO)₃ → Mo(cht)(CO)₃*, between the inhibitors"}], "not_searched": ["No attack on the inhibitor was searched, since none of the usual sorts suits it and this precursor."], "rates": {"celsius": [150, 250, 350], "gas_pressure_Pa": 10, "log10_collisions_with_a_site_per_second": [4.2, 4.1, 4.1], "the_whole_molecule": {"vibrations": "estimated", "entropy_of_adsorption_J_per_mol_K_at_250_C_and_1_bar": -192, "desorption": {"log10_prefactor_per_second_at_250_C": 17.9, "arrhenius_activation_energy_eV_at_250_C": {"r²SCAN+rVV10": 0.51, "optB88-vdW": 0.62}, "log10_rate_constant_per_second": {"r²SCAN+rVV10": [11.8, 13.0, "at once"], "rev-vdW-DF2": ["at once", "at once", "at once"], "optB88-vdW": [10.5, 12.0, 12.9]}}, "log10_share_of_sites_taken_if_it_did_not_react": {"r²SCAN+rVV10": [-7.6, -8.9, -9.7], "rev-vdW-DF2": [-9.0, -10.0, -10.6], "optB88-vdW": [-6.3, -7.8, -8.8], "spread": [2.7, 2.2, 1.8]}}, "reactions": [{"equation": "Mo(cht)(CO)₃ → C₁₀H₇MoO₃* + H*, by C–H scission"}, {"equation": "Mo(cht)(CO)₃ → Mo(cht)(CO)₂* + CO*"}, {"equation": "Mo(cht)(CO)₃ → Mo(cht)(CO)₃*, between the inhibitors"}]}}, "on_the_layer_with_one_molecule_missing": {"the_layer_alone": {"room_above_the_roomiest_site_Å": 4.9, "work_function_eV": 3.68, "dipole_e_Å": 1.12}, "binding": {"doubts": ["Some of these results are doubtful; see the notes after them."], "value": {"quantity": "adsorption energy of the whole precursor, which is negative where it binds", "eV": {"r²SCAN+rVV10": -5.35, "optB88-vdW": -4.32, "rev-vdW-DF2": -4.59}, "agreement": "The slab's 3 methods with dispersion agree on the sign, and span 1.03 eV, or 19% of r²SCAN+rVV10's value."}, "held_by": "bonding of its Mo to the face's W, bonding of its C to the face's W, bonding of its O to the face's W and bonding of its H to the face's W", "shortest_distances_Å": {"its Mo to the face's W": 2.6, "its C to the face's W": 2.07}, "height_of_its_Mo_above_the_undisturbed_layer's_highest_heavy_atom_Å": -1.4, "bader_charge_of_the_bound_molecule_e": -3.29, "notes_on_the_results": {"doubts": ["It counts as whole here, but has taken so much charge from the surface that it has all but reacted."]}}, "reactions": [{"sort": "scission of one of its C–H bonds", "equation": "Mo(cht)(CO)₃ → C₁₀H₇MoO₃* + H*, by C–H scission", "outcome": "DFT converged a saddle, which in the learned potential leads from the whole precursor to the products. On the way in between the inhibitors, the potential found no hump that lay above both its own top of the reaction and a level 1.1 eV under the gas.", "values": [{"quantity": "energy of the saddle, from the layer and the gas apart", "eV": {"r²SCAN+rVV10": -4.65, "optB88-vdW": -3.6, "rev-vdW-DF2": -3.98}, "agreement": "The slab's 3 methods with dispersion agree on the sign, and span 1.05 eV, or 23% of r²SCAN+rVV10's value."}, {"quantity": "barrier, from the bound precursor to the saddle", "eV": {"r²SCAN+rVV10": 0.7, "optB88-vdW": 0.72, "rev-vdW-DF2": 0.61}, "agreement": "The slab's 3 methods with dispersion span 0.11 eV, or 16% of r²SCAN+rVV10's value."}, {"quantity": "that top less the same reaction's on the clean face, each from its own reactants apart, in its own cell and at its own best site, which needn't be the same one", "eV": {"r²SCAN+rVV10": 1.46, "optB88-vdW": 1.11, "rev-vdW-DF2": 1.27}, "agreement": "The slab's 3 methods with dispersion agree on the sign, and span 0.35 eV, or 24% of r²SCAN+rVV10's value."}, {"quantity": "reaction energy with all the products on the surface, from the layer and the gas apart", "eV": {"r²SCAN+rVV10": -5.57, "optB88-vdW": -4.48, "rev-vdW-DF2": -4.82}, "agreement": "The slab's 3 methods with dispersion agree on the sign, and span 1.09 eV, or 20% of r²SCAN+rVV10's value."}], "states": [{"state": "the reaction's top", "energy_eV": -4.65, "lengths_Å": {"C117–H125": 1.63, "H125–W68": 1.79, "C117–W68": 2.21}, "height_of_its_Mo_above_the_undisturbed_layer's_highest_heavy_atom_Å": -1.4, "bonded_neighbours_Å": {"W68": "H125 1.79, C117 2.21, 10 W at 2.65 to 3.16", "C117": "C118 1.44, C116 1.46, W68 2.21, W84 2.34", "H125": "W68 1.79"}, "bader_charges_e": {"W68": 0.35, "C117": -0.41, "H125": -0.14}, "work_function_eV": 3.71, "dipole_e_Å": 1.1}, {"state": "the products on the surface", "energy_eV": -5.57, "lengths_Å": {"C117–H125": 2.89, "H125–W68": 2.0, "C117–W68": 2.13}, "height_of_its_Mo_above_the_undisturbed_layer's_highest_heavy_atom_Å": -1.4, "bonded_neighbours_Å": {"W68": "H125 2.00, C117 2.13, 10 W at 2.69 to 3.18", "H125": "W73 1.89, W68 2.00, W72 2.05"}, "bader_charges_e": {"W68": 0.53, "C117": -0.49, "H125": -0.46}, "work_function_eV": 3.77, "dipole_e_Å": 1.05}], "positions_Å": {"the reaction's top": "W64 2.37 3.86 12.62; W65 2.14 6.62 12.75; W67 5.16 -0.53 12.63; W68 5.01 2.27 12.64; W76 -2.74 1.64 12.71; W77 -2.85 4.35 12.64; W81 -0.13 2.60 12.51; W82 -0.41 5.41 12.80; W83 2.62 -1.73 12.70; W84 2.55 1.03 12.78; Mo112 0.85 3.24 14.83; C113 1.61 0.02 15.83; C114 1.29 1.43 16.28; C115 2.29 2.45 16.44; C116 3.27 2.77 15.50; C117 3.88 1.90 14.51; C118 3.84 0.46 14.51; C119 2.57 -0.24 14.69; H120 0.68 -0.51 15.58; H121 2.00 -0.52 16.71; H122 0.58 1.41 17.10; H123 2.17 3.15 17.26; H124 3.75 3.73 15.66; H125 5.44 2.36 14.38; H126 4.82 -0.13 14.64; H127 2.78 -1.36 14.72; C128 -0.06 4.32 16.24; O129 -0.60 4.97 17.02; C130 1.52 5.14 14.27; O131 2.00 6.20 14.83; C132 -1.21 3.54 14.00; O133 -2.47 3.12 14.37"}}], "not_searched": ["No further reaction was searched, since in the learned potential the precursor reacts freely with the face itself."], "note_on_the_rates": "The bound precursor hardly leaves at these temperatures, so its metal is taken up however slowly it then reacts.", "rates": {"celsius": [150, 250, 350], "gas_pressure_Pa": 10, "log10_collisions_with_a_site_per_second": [4.2, 4.1, 4.1], "the_whole_molecule": {"vibrations": "estimated", "entropy_of_adsorption_J_per_mol_K_at_250_C_and_1_bar": -246, "desorption": {"log10_prefactor_per_second_at_250_C": 20.8, "arrhenius_activation_energy_eV_at_250_C": {"r²SCAN+rVV10": 5.38, "rev-vdW-DF2": 4.62, "optB88-vdW": 4.34}, "log10_rate_constant_per_second": {"r²SCAN+rVV10": [-43.3, -31.0, -22.7], "rev-vdW-DF2": [-34.2, -23.7, -16.6], "optB88-vdW": [-31.0, -21.1, -14.4], "spread": [12.3, 9.9, 8.3]}}, "log10_share_of_sites_taken_if_it_did_not_react": {"r²SCAN+rVV10": [0.0, 0.0, 0.0], "rev-vdW-DF2": [0.0, 0.0, 0.0], "optB88-vdW": [0.0, 0.0, 0.0], "spread": [0.0, 0.0, 0.0]}}, "reactions": [{"equation": "Mo(cht)(CO)₃ → C₁₀H₇MoO₃* + H*, by C–H scission", "note": "By r²SCAN+rVV10 at 150 °C its H could return within a second, so its rate holds only if that H is carried off.", "vibrations": "estimated", "over_its_transition_state_from_the_bound_molecule": {"log10_prefactor_per_second_at_250_C": 12.3, "arrhenius_activation_energy_eV_at_250_C": {"r²SCAN+rVV10": 0.59, "rev-vdW-DF2": 0.5, "optB88-vdW": 0.6}, "log10_rate_constant_per_second": {"r²SCAN+rVV10": [5.2, 6.6, 7.5], "rev-vdW-DF2": [6.3, 7.4, 8.2], "optB88-vdW": [5.1, 6.4, 7.4], "spread": [1.2, 1.0, 0.8]}}, "log10_reverse_rate_constant_per_second": {"r²SCAN+rVV10": [2.2, 4.2, 5.6], "rev-vdW-DF2": [3.2, 5.0, 6.3], "optB88-vdW": [2.7, 4.6, 6.0], "spread": [1.0, 0.8, 0.7]}, "log10_chance_that_a_colliding_molecule_reacts_before_it_leaves": {"r²SCAN+rVV10": [0.0, 0.0, 0.0], "rev-vdW-DF2": [0.0, 0.0, 0.0], "optB88-vdW": [0.0, 0.0, 0.0], "spread": [0.0, 0.0, 0.0]}, "log10_rate_per_site_per_second": {"r²SCAN+rVV10": [4.2, 4.1, 4.1], "rev-vdW-DF2": [4.2, 4.1, 4.1], "optB88-vdW": [4.1, 4.1, 4.1], "spread": [0.1, 0.0, 0.0]}}]}}, "run_times": ["annealing of the layer with the learned potential PET-MAD and D3(BJ), 2 runs (111 to 138 atoms): 245 to 352 s each on 16 vCPUs (AMD EPYC).", "search for the precursor's poses on the layer with the learned potential PET-MAD and D3(BJ), 2 runs (133 to 160 atoms): 725 to 864 s each on 16 vCPUs (AMD EPYC).", "search for the precursor's reaction in the layer with the learned potential PET-MAD and D3(BJ), 3 runs (133 to 160 atoms): 2,713 to 5,014 s each on 16 vCPUs (AMD EPYC, Intel Xeon).", "r²SCAN+rVV10 relaxation of a molecule in the DFT code, with the learned potential PET-MAD choosing the steps (22 atoms): 38 s on 16 vCPUs (AMD EPYC).", "r²SCAN+rVV10 single point of a molecule in the DFT code, with a search for lower electronic states (22 atoms): 77 s on 16 vCPUs (AMD EPYC).", "r²SCAN+rVV10 relaxation, with the learned potential PET-MAD choosing the steps, 14 runs (111 to 160 atoms): 84 to 1,739 s each on 16 vCPUs (AMD EPYC, Intel Xeon).", "anneals by molecular dynamics, and relaxations with a learned potential, and not DFT, 6 runs (133 to 160 atoms): 122 to 187 s each on one shared H100.", "r²SCAN+rVV10 single point, with a search for lower electronic states, 13 runs (111 to 160 atoms): 842 to 4,241 s each on 16 vCPUs (AMD EPYC, Intel Xeon).", "r²SCAN+rVV10 held relaxation, with the learned potential PET-MAD choosing the steps, 2 runs (160 atoms): 847 to 1,135 s each on 16 vCPUs (Intel Xeon).", "r²SCAN+rVV10 search for a saddle in the DFT code, with the learned potential PET-MAD choosing the steps, 5 runs (133 to 160 atoms): 505 to 6,340 s each on 16 vCPUs (Intel Xeon).", "rev-vdW-DF2 single point, with a search for lower electronic states, 13 runs (111 to 160 atoms): 352 to 1,219 s each on 16 vCPUs (AMD EPYC, Intel Xeon).", "optB88-vdW single point, with a search for lower electronic states, 13 runs (111 to 160 atoms): 594 to 2,747 s each on 16 vCPUs (AMD EPYC, Intel Xeon).", "rev-vdW-DF2 single point of a molecule in the DFT code, with a search for lower electronic states (22 atoms): 23 s on 16 vCPUs (AMD EPYC).", "optB88-vdW single point of a molecule in the DFT code, with a search for lower electronic states (22 atoms): 21 s on 16 vCPUs (AMD EPYC)."]}